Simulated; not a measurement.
{"formula": "V2Rh9Zn", "space_group": "P4/mmm", "property": "relaxed structure and formation energy", "method": {"name": "r²SCAN", "program": "dft", "known_error": "On alloys and other crystals with few anions or none in our tests, it missed measured formation enthalpies by 0.05 eV per atom and volumes by 1.5% on average. Its competing phases and elements may have used any of our builds. Put on one zero, their energies agreed within 0.13 meV per atom in nine of ten, but about one magnetic run in fifty ended in another state."}, "notes": ["A learned potential took the relaxation's first steps, and DFT finished it. No distortion of lower symmetry was looked for, except any that an order of spins or orbitals brings, so the crystal may be unstable against one.", "The hull is built from a list of measured and predicted phases of these elements, in the same method. Most of those were relaxed by a learned potential and then loosely by DFT, which in a few left the potential's cell as it was.", "In our tests the cohesive energies of 22 transition metals missed by 0.4 eV per atom on average, and a compound carries its elements' errors in proportion.", "The states at the Fermi level are averaged over about 0.1 eV.", "A label such as Rh1 counts that element's sites, in the structure's order.", "The formation energy is relative to bcc V, fcc Rh and hcp Zn.", "Our list of phases has no other structure of this formula, so none was compared."], "structure": {"cell": {"a": 3.78, "c": 11.358}, "sites": [["V", "2g", 0, 0, 0.328], ["Rh", "1c", 0.5, 0.5, 0], ["Rh", "2e", 0, 0.5, 0.5], ["Rh", "2h", 0.5, 0.5, 0.3364], ["Rh", "4i", 0, 0.5, 0.173], ["Zn", "1a", 0, 0, 0]], "relaxed_in": "r²SCAN", "before_relaxation": {"source": "a calculated one from the Alexandria database", "space_group": "P4/mmm", "cell": {"a": 3.814, "c": 11.503}, "sites": [["V", "2g", 0, 0, 0.328], ["Rh", "1c", 0.5, 0.5, 0], ["Rh", "2e", 0, 0.5, 0.5], ["Rh", "2h", 0.5, 0.5, 0.3366], ["Rh", "4i", 0, 0.5, 0.1731], ["Zn", "1a", 0, 0, 0]]}}, "values": {"formation_energy_eV_per_atom": -0.347, "energy_above_hull_meV_per_atom": 15, "cohesive_energy_eV_per_atom": 5.33, "band_gap_eV": 0.0, "states_at_fermi_level_per_eV_per_atom": 0.74, "unenhanced_sommerfeld_coefficient_mJ_per_K2_per_mol_of_atoms": 1.75, "density_g_per_cm3": 11.19, "volume_Å3_per_atom": 13.52, "magnetic_order": "none", "dimensions_of_bonding": 3, "is_polar": false, "nearest_neighbours_Å": {"V–Rh": 2.58, "Rh–Rh": 2.65, "Rh–Zn": 2.67}, "neighbours": {"V": "12 Rh (4 at 2.58, 4 at 2.67 and 4 at 2.72 Å) [cuboctahedron]", "Rh1": "4 Zn at 2.67 Å and 8 Rh at 2.73 Å [cuboctahedron]", "Rh2": "8 Rh (4 at 2.65 and 4 at 2.67 Å) and 4 V at 2.72 Å [cuboctahedron]", "Rh3": "8 Rh at 2.65 Å and 4 V at 2.67 Å [cuboctahedron]", "Rh4": "2 V at 2.58 Å, 8 Rh (2 at 2.65, 4 at 2.67 and 2 at 2.73 Å) and 2 Zn at 2.73 Å [cuboctahedron]", "Zn": "12 Rh (4 at 2.67 and 8 at 2.73 Å) [cuboctahedron]"}, "shortest_distances_of_other_pairs_Å": {"V–Zn": 3.73, "V–V": 3.78, "Zn–Zn": 3.78}, "lowest_mixture_of_other_formulas": [{"formula": "VRh5", "space_group": "Cmmm", "share_of_atoms": 0.6, "formation_energy_eV_per_atom": -0.291, "structure_is_from": "OQMD"}, {"formula": "VRh3", "space_group": "P6_3/mmc", "share_of_atoms": 0.2, "formation_energy_eV_per_atom": -0.424, "structure_is_from": "the Materials Project"}, {"formula": "VRh6Zn5", "space_group": "Cmmm", "share_of_atoms": 0.2, "formation_energy_eV_per_atom": -0.51, "structure_is_from": "Alexandria"}], "energy_above_that_mixture_meV_per_atom": 15}, "notes_on_the_results": {"notes": ["The VRh₃ in the mixture lies 9 meV per atom below a measured form, which is in space group Pm-3m (COD 1523066).", "No lower state came from starting with parallel or opposed spins."]}, "run_times": {"relaxation_and_ground_state": ["The learned potential PET-OMat, first guess at the structure, which DFT may not use (12 atoms): 8 s on 4 vCPUs (AMD EPYC).", "r²SCAN single point, 9 runs (12 atoms): from 8 s (243 k-points, light settings) to 19 s (486 k-points) on 4 vCPUs (AMD EPYC), summing to 1.9 min.", "r²SCAN single point, 3 runs (24 atoms, spin-polarised, light settings): from 12 s (98 k-points) to 18 s (128 k-points) on 16 vCPUs (AMD EPYC), summing to 43 s.", "r²SCAN relaxation (12 atoms, 256 k-points, 6 steps): 7 s on 16 vCPUs (AMD EPYC).", "r²SCAN single point with band energies (12 atoms, 288 k-points, bands at 126 k-points): 9 s on 16 vCPUs (AMD EPYC).", "Together these used 24 vCPU-minutes."]}}